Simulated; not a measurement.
{"formula": "GdMg2MnH8", "space_group": "P-3m1", "property": "Mössbauer parameters", "of": {"nucleus": "155Gd"}, "method": {"name": "r²SCAN", "program": "dft", "known_error": "In our tests its isomer shifts missed 17 measured ones by 0.02 mm/s on average, of a range of 0.7."}, "notes": ["The parameters are for atoms at rest. Velocities are for the γ ray of 86.5 keV. The coupling is eQVzz, for the ground level's tabulated quadrupole moment Q of +1270 mb (Stone, IAEA, INDC(NDS)-0833, 2021).", "The isomer shift is against a source in SmPd₃, from the density at the nucleus by a straight line that is fitted to the measured shifts of 17 sites. Thirteen of those sites are in closely related silicides, and none is in an oxide. In our tests on three metals, Vzz was 0.4 to 1.6 times the measured one.", "Spin–orbit coupling is left out, which can move the gradients at and beside Gd. In our tests it moved some heavy elements' by next to nothing, and Bi's in Bi₂Se₃ by over half.", "The gradients are those of the magnetic state, whose order, uneven filling of the orbitals or slight distortion can give a site a gradient or an asymmetry that the structure's symmetry forbids.", "The remaining notes are on the crystal's structure and ground state.", "r²SCAN can choose the wrong magnetic order, or give one to a crystal that really has none."], "caution": "The crystal's structure or ground state is in some doubt; see the notes after the results.", "structure": {"cell": {"a": 4.484, "c": 5.92}, "sites": [["Gd", "1a", 0, 0, 0], ["Mg", "2d", "1/3", "2/3", 0.381], ["Mn", "1b", 0, 0, 0.5], ["H", "2d", "1/3", "2/3", 0.0474], ["H", "6i", 0.1648, 0.8352, 0.6653]], "relaxed_in": "r²SCAN", "starting_structure": "a calculated one from the Alexandria database"}, "values": {"sites": {"Gd": {"isomer_shift_mm_per_s": 0.63, "quadrupole_coupling_mm_per_s": -14.21, "Vzz_1e21_V_per_m2": -32.3, "asymmetry": 0, "Vzz_axis": "along c"}}}, "ground_state": {"method": "r²SCAN", "program": "dft", "energy_above_hull_meV_per_atom": 8, "magnetic_order": "ferromagnetic", "kind_of_order_is_decided_in_this_method": false}, "notes_on_the_results": {"notes": ["No hyperfine field is given, since in our tests at Eu and Gd its contact part was 3 to 8 times the whole measured field.", "The remaining notes are on the crystal's structure and ground state.", "The magnetic order is undecided, since the lowest states are too close to rank with confidence.", "The gap depends on the order: in r²SCAN and on the same k-points, another state, with opposed spins and no net moment, has a gap that is 0.27 eV wider.", "At its size, the gap in r²SCAN is typically 20 to 40% too narrow, by our tests, and can be under half the real one."]}, "run_times": {"this_property": ["r²SCAN single point with electric field gradients (12 atoms, 576 k-points, spin-polarised): 23 s on 4 vCPUs (Intel Xeon)."]}}